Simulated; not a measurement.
{"material": "I-4 Zr₃Te(110) on Pm-3m LaPb₃(110)", "family": "joints between two conductors", "design": {"substrate": "LaPb3", "film": "Zr3Te", "fit": 1}, "method": "One abrupt interface between two stoichiometric slabs in vacuum, at 0 K, with the film strained to the substrate. Indices are on the axes of each space group's standard setting. Each crystal was relaxed beforehand in r²SCAN+rVV10 in VASP. The learned potential PET-MAD ranked its faces and endings, and with D3 chose the arrangement, and but for magnetic metals and some other magnets set the film's thinning and inner displacements and each slab's far face, which DFT holds as they are. r²SCAN+rVV10 in our DFT code (PAW, 480 eV, dipole correction) relaxed up to 6 Å on each side of the interface, and the same atoms of each slab alone, for up to three pairs of endings. The values are those of the pair with the highest work of separation less the cost of its two cuts, which is the potential's less what the bare slabs gain in DFT.", "check_against_measurements": {"summary": "The works were compared with published values for 30 pairs. The 6 pairs of solid elements, whose values rest on estimated surface energies, were 0.27 J/m² off (root mean square), but the 24 of a metal on a carbide, nitride or boride, mostly measured as liquid drops and then raised by 28% (the median by which the solid metals' calculated surface energies exceed their liquids' measured surface tensions), were 1.3 J/m² too high on average, and their differences hardly beat predicting none (1.15 against 1.26 J/m²). The work functions of 41 faces, nearly all of elements, were 0.31 eV off, and 0.11 eV too low on average. Works between other compounds, and the distance, are unchecked. About a fifth of the library was added after this comparison: most of its magnets, ordered alloys and semimetals, every crystal of over 24 atoms, and those with Pr, Nd or a noble gas.", "properties": {"work of separation": {"bar": "missed, with an error in a change of 1.18 J/m², against a bar of 0.45 and 1.44 for predicting no change", "least_change_taken_as_resolved": "1.45 J/m²"}, "contact potential": {"bar": "missed, with an error in a change of 0.41 eV, against a bar of 0.30 and 0.82 for predicting no change", "least_change_taken_as_resolved": "0.45 eV"}}}, "warnings": ["Nothing tests how far the two crystals would react in time, or whether this interface could be grown. Other faces, endings or oxygen contents can give very different values."], "caution": "Some of these results are doubtful; see the notes after them.", "substrate": {"formula": "LaPb3", "space_group": "Pm-3m", "lattice_lengths_A": [4.921, 4.921, 4.921], "face": "(110)", "cells_in_the_ending": 1, "outer_planes_before_relaxing": "Pb₂, LaPb at 1.7 Å", "on_the_relaxed_bare_face": "each element's outermost atom lies at a depth of 0.0 Å for Pb and 1.8 Å for La", "bare_work_function_eV": 4.0}, "film": {"formula": "Zr3Te", "space_group": "I-4", "lattice_lengths_A": [11.365, 11.365, 5.649], "face": "(110)", "cells_in_the_ending": 1, "outer_planes_before_relaxing": "Zr, Zr₂ at 1.3 Å, Zr₂ at 1.7 Å, Zr at 3.0 Å", "on_the_relaxed_bare_face": "each element's outermost atom lies at a depth of 0.0 Å for Zr and 3.3 Å for Te", "note": "The lattice lengths are the unstrained crystal's, and the bare levels the strained film's.", "bare_work_function_eV": 3.55}, "fit": "3 cells of Zr₃Te(110) on 4 of LaPb₃(110), with [1-11] along [1-11], in 137.0 Å² and 160 atoms; the film is strained by +0.6% and +0.0% in the plane and −0.2% along its normal", "values": {"work_of_separation_J_per_m2": 2.57, "shortest_distance_across_A": 2.86, "contact_potential_eV": -0.45}, "standard_errors": {}, "definitions": {"work_of_separation_J_per_m2": "The energy to part the interface into two relaxed slabs, with the film still strained.", "shortest_distance_across_A": "The shortest distance between an atom of the substrate and one of the film.", "contact_potential_eV": "The film's work function less the substrate's, on the bare faces that join."}, "search": ["the learned potential PET-MAD, with D3's dispersion, relaxed 96 placings of 9 pairs of endings, and has a work of separation of 2.64 J/m² for this one", "LaPb₃ ends, before relaxing and in one cell of its face, in Pb₂, LaPb at 1.7 Å", "Zr₃Te ends, before relaxing and in one cell of its face, in Zr, Zr₂ at 1.3 Å, Zr₂ at 1.7 Å, Zr at 3.0 Å"], "other_endings": ["in the same DFT with LaPb₃ ending in Pb, LaPb at 1.7 Å (the cut goes through a plane of Pb₂, and leaves it partly filled, with Pb), which ranks 0.31 J/m² behind: contact potential −0.33 eV and work of separation 2.28 J/m², with a bare work function of 3.87 eV for LaPb₃ and Zr–Pb nearest across (its joined cell's furthest atom, of Pb, moved 2.74 Å; less sure, for a rearranged joined cell and a rearranged bare slab)", "in the same DFT with LaPb₃ ending in LaPb, Pb₂ at 1.7 Å, which ranks 0.45 J/m² behind: contact potential +0.25 eV and work of separation 2.12 J/m², with a bare work function of 3.29 eV for LaPb₃ and Zr–La nearest across (its joined cell's furthest atom, of Pb, moved 1.17 Å)"], "bonding": "shortest distance across 2.86 Å (Zr–Pb, the film's atom first); contacts within 1.17 times their covalent radii and 0.7 Å of both atoms' shortest: Zr–Pb 28.5 per nm² at 2.86–3.63 Å", "structure": {"cell_A": [[4.921, 6.959, 0.0], [-14.763, 6.959, 0.0], [0.0, 0.0, 43.2]], "symbols": "La Pb Pb Pb La Pb Pb Pb La Pb Pb Pb La Pb Pb Pb La Pb Pb Pb La Pb Pb Pb La Pb Pb Pb La Pb Pb Pb La Pb Pb Pb La Pb Pb Pb La Pb Pb Pb La Pb Pb Pb La Pb Pb Pb La Pb Pb Pb La Pb Pb Pb La Pb Pb Pb Te Te Zr Zr Zr Zr Zr Zr Te Te Zr Zr Zr Zr Zr Zr Te Te Zr Zr Zr Zr Zr Zr Te Te Zr Zr Zr Zr Zr Zr Te Te Zr Zr Zr Zr Zr Zr Te Te Zr Zr Zr Zr Zr Zr Te Te Zr Zr Zr Zr Zr Zr Te Te Zr Zr Zr Zr Zr Zr Te Te Zr Zr Zr Zr Zr Zr Te Te Zr Zr Zr Zr Zr Zr Te Te Zr Zr Zr Zr Zr Zr Te Te Zr Zr Zr Zr Zr Zr", "substrate_atoms": 64, "positions_from_the_learned_potential_A": [[-9.85, 6.97, 7.65], [-9.83, 10.45, 7.11], [-7.38, 8.86, 8.84], [-7.38, 12.04, 8.84], [-9.85, 10.44, 10.75], [-9.84, 6.96, 10.86], [-7.38, 12.18, 12.45], [-7.38, 8.7, 12.45], [-9.84, 6.96, 14.18], [-9.84, 10.44, 14.18], [-7.48, 8.78, 16.02], [-7.4, 12.27, 15.83], [-9.9, 10.66, 17.75], [-9.21, 7.87, 19.46], [-11.99, 5.7, 19.0], [-6.05, 8.41, 19.43], [-4.92, 6.97, 7.65], [-4.91, 10.45, 7.11], [-2.46, 8.86, 8.84], [-7.38, 5.08, 8.84], [-4.93, 10.44, 10.75], [-4.92, 6.96, 10.86], [-7.38, 5.22, 12.45], [-2.46, 8.7, 12.45], [-4.92, 6.96, 14.18], [-4.92, 10.44, 14.18], [-2.5, 8.64, 15.84], [-7.38, 5.38, 15.9], [-4.89, 10.69, 17.46], [-4.6, 6.68, 17.44], [-7.3, 5.41, 19.48], [-2.84, 9.24, 19.5], [-0.0, 0.01, 7.65], [0.01, 3.49, 7.11], [-12.31, 8.86, 8.84], [2.46, 5.08, 8.84], [-0.01, 3.48, 10.75], [-14.76, 6.96, 10.86], [2.46, 5.22, 12.45], [-12.3, 8.7, 12.45], [0.0, 0.0, 14.18], [0.0, 3.48, 14.18], [-12.22, 8.71, 15.98], [2.48, 5.3, 15.88], [0.2, 3.67, 17.63], [-0.16, 0.23, 17.61], [2.73, 5.33, 19.67], [-12.41, 8.65, 19.35], [-0.0, 6.97, 7.65], [-4.91, 3.49, 7.11], [-2.46, 1.9, 8.84], [-2.46, 5.08, 8.84], [-4.93, 3.48, 10.75], [0.01, 6.96, 10.86], [-2.46, 5.22, 12.45], [-2.46, 1.74, 12.45], [0.0, 6.96, 14.18], [-4.92, 3.48, 14.18], [-2.55, 1.75, 16.02], [-2.37, 5.07, 15.79], [-5.21, 3.35, 17.6], [0.98, 7.89, 19.55], [-1.46, 6.33, 18.9], [-2.55, 3.54, 19.39], [-5.32, 2.98, 36.09], [-5.06, 10.72, 35.55], [-7.28, 5.07, 35.16], [-2.83, 8.8, 34.81], [-6.13, 8.2, 34.54], [-3.89, 6.1, 33.19], [-5.6, 3.32, 33.06], [-4.02, 11.09, 32.73], [-6.69, 6.05, 32.54], [-2.74, 8.51, 31.98], [-5.74, 8.57, 31.46], [-8.45, 6.47, 30.22], [-5.22, 4.92, 30.12], [-2.78, 6.65, 29.78], [-3.16, 10.21, 29.71], [-6.07, 8.38, 28.46], [-7.01, 5.52, 27.91], [-3.38, 8.45, 27.38], [-5.73, 2.95, 27.24], [-4.49, 11.15, 26.93], [-4.33, 5.79, 26.73], [-5.52, 8.45, 25.18], [-7.23, 5.73, 25.0], [-2.36, 8.83, 24.64], [-5.06, 3.81, 24.57], [-4.35, 10.93, 23.98], [-4.11, 6.27, 23.4], [-6.76, 4.12, 22.18], [-7.06, 7.31, 22.13], [-4.51, 8.96, 21.99], [-1.51, 7.83, 21.69], [-4.23, 6.01, 20.48], [-8.6, 7.62, 36.09], [-13.26, 8.4, 35.55], [-10.56, 9.71, 35.16], [-11.03, 6.48, 34.81], [-9.41, 12.84, 34.54], [-7.17, 10.74, 33.19], [-8.88, 7.96, 33.06], [-12.22, 8.77, 32.73], [-9.97, 10.69, 32.54], [-10.94, 6.19, 31.98], [-9.02, 13.21, 31.46], [-11.73, 11.11, 30.22], [-8.5, 9.56, 30.12], [-6.06, 11.28, 29.78], [-11.36, 7.89, 29.71], [-9.35, 13.02, 28.46], [-10.29, 10.16, 27.91], [-11.58, 6.13, 27.38], [-9.01, 7.59, 27.24], [-12.69, 8.83, 26.93], [-7.61, 10.42, 26.73], [-8.8, 13.07, 25.19], [-10.55, 10.36, 24.99], [-10.56, 6.52, 24.6], [-8.36, 8.43, 24.55], [-12.59, 8.55, 24.01], [-7.39, 10.94, 23.48], [-10.12, 8.87, 22.18], [-10.21, 12.03, 22.19], [-12.68, 6.66, 21.85], [-9.85, 5.43, 21.5], [-7.65, 10.47, 20.77], [2.88, 5.3, 36.09], [-1.78, 6.08, 35.55], [0.92, 7.39, 35.16], [0.45, 4.16, 34.81], [-2.85, 3.56, 34.54], [-0.61, 1.47, 33.19], [2.61, 5.64, 33.06], [-0.74, 6.45, 32.73], [1.51, 8.37, 32.54], [0.54, 3.87, 31.98], [-2.46, 3.93, 31.46], [-0.25, 8.79, 30.22], [2.98, 7.24, 30.12], [0.5, 2.01, 29.78], [0.12, 5.57, 29.71], [-2.79, 3.74, 28.46], [1.2, 7.84, 27.91], [-0.1, 3.81, 27.38], [2.47, 5.27, 27.24], [-1.21, 6.51, 26.93], [-1.05, 1.15, 26.73], [-2.24, 3.79, 25.16], [0.95, 8.06, 24.98], [0.93, 4.19, 24.65], [3.14, 6.13, 24.57], [-1.08, 6.24, 24.01], [-0.82, 1.65, 23.39], [1.45, 6.51, 22.21], [-3.67, 2.77, 22.18], [-1.09, 4.37, 21.83], [1.67, 3.26, 21.72], [-0.78, 1.22, 20.53]], "relaxed_positions_A": [[-9.85, 6.97, 7.65], [-9.83, 10.45, 7.11], [-7.38, 8.86, 8.84], [-7.38, 12.04, 8.84], [-9.85, 10.44, 10.75], [-9.84, 6.96, 10.86], [-7.38, 12.18, 12.45], [-7.38, 8.7, 12.45], [-9.84, 6.96, 14.18], [-9.84, 10.44, 14.18], [-7.42, 8.77, 16.0], [-7.4, 12.25, 15.84], [-9.93, 10.6, 17.69], [-9.18, 7.82, 19.52], [-12.16, 5.68, 19.05], [-5.98, 8.44, 19.49], [-4.92, 6.97, 7.65], [-4.91, 10.45, 7.11], [-2.46, 8.86, 8.84], [-7.38, 5.08, 8.84], [-4.93, 10.44, 10.75], [-4.92, 6.96, 10.86], [-7.38, 5.22, 12.45], [-2.46, 8.7, 12.45], [-4.92, 6.96, 14.18], [-4.92, 10.44, 14.18], [-2.5, 8.66, 15.87], [-7.37, 5.36, 15.88], [-4.87, 10.77, 17.48], [-4.61, 6.7, 17.47], [-7.21, 5.39, 19.52], [-2.78, 9.24, 19.52], [-0.0, 0.01, 7.65], [0.01, 3.49, 7.11], [-12.31, 8.86, 8.84], [2.46, 5.08, 8.84], [-0.01, 3.48, 10.75], [-14.76, 6.96, 10.86], [2.46, 5.22, 12.45], [-12.3, 8.7, 12.45], [0.0, 0.0, 14.18], [0.0, 3.48, 14.18], [-12.25, 8.67, 15.95], [2.45, 5.28, 15.86], [0.17, 3.58, 17.61], [-0.17, 0.15, 17.65], [2.74, 5.32, 19.66], [-12.38, 8.65, 19.42], [-0.0, 6.97, 7.65], [-4.91, 3.49, 7.11], [-2.46, 1.9, 8.84], [-2.46, 5.08, 8.84], [-4.93, 3.48, 10.75], [0.01, 6.96, 10.86], [-2.46, 5.22, 12.45], [-2.46, 1.74, 12.45], [0.0, 6.96, 14.18], [-4.92, 3.48, 14.18], [-2.51, 1.72, 15.98], [-2.39, 5.07, 15.76], [-5.12, 3.37, 17.55], [0.95, 7.85, 19.59], [-1.48, 6.29, 18.87], [-2.53, 3.5, 19.48], [-5.27, 2.96, 36.13], [-5.0, 10.7, 35.59], [-7.22, 5.05, 35.2], [-2.77, 8.78, 34.86], [-6.08, 8.18, 34.58], [-3.83, 6.08, 33.24], [-5.54, 3.3, 33.1], [-3.97, 11.07, 32.77], [-6.63, 6.03, 32.58], [-2.68, 8.49, 32.02], [-5.68, 8.55, 31.5], [-8.4, 6.45, 30.26], [-5.16, 4.89, 30.16], [-2.72, 6.62, 29.82], [-3.1, 10.18, 29.76], [-6.02, 8.36, 28.51], [-6.95, 5.5, 27.95], [-3.33, 8.42, 27.42], [-5.67, 2.93, 27.29], [-4.43, 11.13, 26.98], [-4.28, 5.76, 26.77], [-5.52, 8.4, 25.22], [-7.21, 5.7, 25.02], [-2.38, 8.8, 24.68], [-5.06, 3.76, 24.6], [-4.37, 10.91, 24.04], [-4.11, 6.23, 23.44], [-6.77, 4.1, 22.21], [-7.02, 7.27, 22.16], [-4.46, 8.92, 22.05], [-1.51, 7.81, 21.75], [-4.19, 6.0, 20.51], [-8.55, 7.6, 36.13], [-13.2, 8.38, 35.59], [-10.5, 9.68, 35.2], [-10.97, 6.46, 34.86], [-9.36, 12.82, 34.58], [-7.11, 10.72, 33.24], [-8.82, 7.94, 33.1], [-12.17, 8.75, 32.77], [-9.91, 10.67, 32.58], [-10.88, 6.17, 32.02], [-8.96, 13.19, 31.5], [-11.68, 11.09, 30.26], [-8.44, 9.53, 30.16], [-6.0, 11.26, 29.82], [-11.3, 7.86, 29.76], [-9.3, 13.0, 28.51], [-10.23, 10.14, 27.95], [-11.53, 6.1, 27.42], [-8.95, 7.57, 27.29], [-12.63, 8.81, 26.98], [-7.56, 10.4, 26.77], [-8.8, 13.01, 25.24], [-10.53, 10.31, 25.01], [-10.58, 6.5, 24.64], [-8.35, 8.39, 24.57], [-12.63, 8.53, 24.07], [-7.38, 10.91, 23.52], [-10.13, 8.86, 22.19], [-10.2, 11.95, 22.19], [-12.65, 6.63, 21.93], [-9.84, 5.43, 21.55], [-7.62, 10.42, 20.81], [2.94, 5.28, 36.13], [-1.72, 6.06, 35.59], [0.98, 7.37, 35.2], [0.51, 4.14, 34.86], [-2.8, 3.54, 34.58], [-0.55, 1.44, 33.24], [2.66, 5.62, 33.1], [-0.69, 6.43, 32.77], [1.57, 8.35, 32.58], [0.6, 3.85, 32.02], [-2.4, 3.91, 31.5], [-0.19, 8.77, 30.26], [3.04, 7.21, 30.16], [0.56, 1.98, 29.82], [0.18, 5.54, 29.76], [-2.74, 3.72, 28.51], [1.25, 7.82, 27.95], [-0.05, 3.78, 27.42], [2.53, 5.25, 27.29], [-1.15, 6.49, 26.98], [-1.0, 1.12, 26.77], [-2.23, 3.74, 25.23], [0.98, 8.0, 25.01], [0.9, 4.15, 24.68], [3.15, 6.07, 24.59], [-1.1, 6.21, 24.08], [-0.85, 1.61, 23.42], [1.46, 6.47, 22.23], [-3.68, 2.68, 22.21], [-1.1, 4.35, 21.91], [1.7, 3.26, 21.76], [-0.78, 1.18, 20.57]], "largest_force_eV_per_A": 0.032}, "notes_on_the_results": {"warnings": ["The joined cell has rearranged, moving an atom of Pb in LaPb₃ by 2.3 Å, and another search could end elsewhere."]}, "run_times": ["structure search with the learned potential PET-MAD and D3 (160 atoms): 382 s on 16 vCPUs (AMD EPYC).", "r²SCAN+rVV10 relaxation of a slab in our DFT code, 7 runs (64 to 160 atoms): 72 to 834 s each on 16 vCPUs (Intel Xeon).", "r²SCAN+rVV10 single point of a slab in our DFT code, 3 runs (160 atoms): 212 to 417 s each on 60 vCPUs (Intel Xeon).", "r²SCAN+rVV10 single point of a slab in our DFT code, 4 runs (64 to 96 atoms): 47 to 153 s each on 16 vCPUs (Intel Xeon)."]}